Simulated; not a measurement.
{"formula": "CoAu2Sn6", "space_group": "P2_1/c", "property": "Bader charges", "method": {"name": "r²SCAN, with Bader's analysis of the density", "program": "our DFT code", "known_error": "In our tests on over 100 crystals, our DFT code's and VASP's mean charges of an element differed by 0.01 e in the median, and by about 0.3 e at most, in perchlorates, where our DFT code's match a calculation with all the electrons."}, "notes": ["Sites are numbered by element in the order of the structure's list, and are given only where an element's atoms differ by 0.05 e or more.", "A Bader charge is not an oxidation state: in a salt it's usually smaller, and in an alloy it also counts how the atoms share the space.", "Our own script averages the atoms' charges, and gives any maximum of the density on a bond between two like atoms of a non-metal or metalloid to those atoms.", "Electrons between the atoms, as in an electride, count as an atom's unless the density has a maximum there.", "The values leave out spin–orbit coupling.", "The remaining notes are on the crystal's structure and ground state.", "r²SCAN puts the magnetic metals Cr, Fe and Co too low in energy beside many of their compounds, so one that has been made can seem unstable, most of all where that element is among its competing phases. r²SCAN puts grey tin, the reference for Sn, about 0.1 eV per atom too far below white tin, the metal (against the real difference in Mehl et al., arXiv:2010.07168). So a metal's formation energy can be about 0.1 eV too high for each Sn atom, as our fit to measured intermetallics also finds, with a wide scatter. That changes its energy above the hull only where elemental Sn is a competing phase.", "r²SCAN can give a metal moments that are too large, or that the real one lacks, and can choose the wrong order."], "caution": "The crystal's structure or ground state is in some doubt; see the notes after the results.", "values": {"mean_charges_e": {"Co": -0.32, "Au": -0.86, "Sn": 0.34}, "charges_of_unlike_sites_e": {"Sn1": 0.37, "Sn2": 0.33, "Sn3": 0.32}, "mean_basin_volumes_Å3": {"Co": 14.4, "Au": 24.5, "Sn": 23.5}}, "structure": {"cell": {"a": 7.23, "b": 6.637, "c": 11.009, "beta": 129.38}, "sites": [["Co", "2a", 0, 0, 0], ["Au", "4e", 0.2336, 0.1716, 0.744], ["Sn", "4e", 0.0959, 0.1639, 0.43], ["Sn", "4e", 0.2826, 0.6426, 0.4512], ["Sn", "4e", 0.3873, 0.5639, 0.7833]], "relaxed_in": "r²SCAN", "starting_structure": "a calculated one from the Alexandria database"}, "ground_state": {"method": "r²SCAN", "program": "our DFT code", "energy_above_hull_meV_per_atom": 118, "magnetic_order": "antiferromagnetic", "kind_of_order_is_decided_in_this_method": false}, "notes_on_the_results": {"notes": ["The remaining notes are on the crystal's structure and ground state.", "The magnetic order is undecided, since the lowest states are too close to rank with confidence."]}, "run_times": {"this_property": ["Our DFT code, r²SCAN single point with Bader charges, 2 runs (36 atoms, 112 k-points, spin-polarised): 9.5 to 11 min each on 16 vCPUs."]}}